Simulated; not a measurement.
{"formula": "Cd7ZnTe8", "space_group": "F-43m", "property": "point defect", "of": {"defect": "interstitial H"}, "method": {"name": "HSE06 supercell at one k-point, with the atoms held where r²SCAN+rVV10 left them after a search in PBEsol, and corrected for its size", "program": "VASP 6.6.1, with our DFT code for the band gap and the permittivities, and pydefect 0.10.1 for the correction", "known_error": "Hydrogen's levels were 0.09 eV from measured ones on average in eight semiconductors."}, "notes": ["Charges from +1 to −1 were calculated, in a supercell of 64 atoms whose images lie 12.9 Å apart. There, at one mean-value k-point, away from Γ, VASP relaxed twelve defect structures with PBEsol, and then, with r²SCAN+rVV10, the best at each charge that the defect held. A relaxation stops, often at its first step in the second functional, once it is predicted to gain under 4 meV more in the first or 8 meV in the second, and that gain is counted. One that runs out of steps may have up to 50 meV left. The size correction (after Kumagai and Oba) uses a static permittivity of 10.5.", "Only its likeliest places were calculated, so a lower one may have been missed. Only the nearest neighbours are listed, so longer bonds may be left out.", "The remaining notes are on the crystal's structure and ground state.", "Without spin–orbit coupling, a narrow gap in r²SCAN+rVV10 of a compound of Sb, Te, Hg or Tl can be too wide as well as too narrow.", "With spin–orbit coupling a gap in r²SCAN+rVV10 is usually too narrow, so it needn't be nearer the real one than the gap without."], "caution": "The crystal's structure or ground state is in some doubt; see the notes after the results.", "values": {"host_band_gap_eV": 1.61, "stable_charges": [1, -1], "transition_levels": [{"charges": "+1/-1", "above_valence_band_eV": 1.19, "below_conduction_band_eV": 0.41}]}, "structure": {"cell": {"a": 12.924}, "sites": [["Cd", "4a", 0, 0, 0], ["Cd", "24g", 0.0015, 0.25, 0.25], ["Zn", "4b", 0.5, 0.5, 0.5], ["Te", "16e", 0.3804, 0.3804, 0.3804], ["Te", "16e", 0.8749, 0.8749, 0.8749]], "relaxed_in": "r²SCAN+rVV10", "starting_structure": "an ordered model of a disordered alloy, made by putting other elements into a structure from the Materials Project or the Crystallography Open Database and relaxing it with the learned potential PET-OMat"}, "ground_state": {"method": "r²SCAN+rVV10", "program": "our DFT code", "energy_above_hull_meV_per_atom": 7, "magnetic_order": "none"}, "notes_on_the_results": {"notes": ["VASP then ran HSE06 on four of the defect's structures and on the perfect cell, with the atoms held. Those are the states that were stable in r²SCAN or might become so, and the hybrid hasn't tested any other charge. The valence-band top is the perfect cell's highest level, moved by r²SCAN's step from its k-point to the true top, and the gap of 1.6 eV is HSE06's by our DFT code. These values leave out spin–orbit coupling, which narrows the ground state's gap by 0.26 eV.", "As the Fermi level rises through the gap, the defect's charge goes from +1 to −1. (+1/−1) lies 1.19 eV above the valence-band top and 0.41 eV below the conduction-band bottom. It takes more than one electron at once (negative U), and there the charge 0 lies 0.35 eV higher.", "Counting from the valence-band top, the study from r²SCAN+rVV10's energies, in the same gap, has (+1/−1) at 1.02 eV.", "At a charge of +1, it has 1 Te at 1.69 Å. At a charge of −1, it has 1 Zn at 1.60 Å, and one Zn atom has moved 1.4 Å towards it.", "The remaining notes are on the crystal's structure and ground state.", "The ground state's band edges weren't searched for again with spin–orbit coupling, so its gap with that may be too wide."]}, "run_times": {"this_property": ["Our DFT code, r²SCAN single point, 2 runs (16 atoms): 9 s (16 k-points) and 15 s (4×4×4 k-mesh) on 4 vCPUs (AMD EPYC).", "Our DFT code, r²SCAN single point with band energies, 3 runs (16 atoms): from 8 s (16 k-points, bands at 2 k-points) to 26 s (16 k-points, bands at 22 k-points) on 4 vCPUs (AMD EPYC), summing to 53 s.", "Our DFT code, HSE06 single point (16 atoms, 3×3×3 k-mesh): 67 s on 16 vCPUs (AMD EPYC).", "Our DFT code, r²SCAN DFPT Γ-point phonons, permittivity and Born charges with their ground state (16 atoms, 4×4×4 k-mesh, 4×4×4 k-mesh for the density and further k-points of its own for the field's response): 3.0 min on 16 vCPUs (AMD EPYC).", "pydefect, finite-size charge corrections, 19 runs: 2 to 4 s each on 4 vCPUs (AMD EPYC), summing to 45 s.", "Its runs, timed or not, include those on the perfect crystal, and the semilocal search for the defect's structures."]}}